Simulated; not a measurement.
{"formula": "SiS2", "space_group": "Ibam", "property": "point defect", "of": {"defect": "S vacancy"}, "method": {"name": "HSE06 supercell at one k-point, with the atoms held where r²SCAN+rVV10 left them after a search in PBEsol, and corrected for its size", "program": "VASP 6.6.1, with our DFT code for the band gap and the permittivities, and pydefect 0.10.1 for the correction", "known_error": "Seven anion vacancies' levels were 0.5 eV from measured ones on average."}, "notes": ["Charges from +2 to −2 were calculated, in a supercell of 48 atoms whose images lie 11.0 Å apart. There, at one mean-value k-point, away from Γ, VASP relaxed 14 defect structures with PBEsol, and then, with r²SCAN+rVV10, the best at each charge that the defect held. A relaxation stops, often at its first step in the second functional, once it is predicted to gain under 4 meV more in the first or 8 meV in the second, and that gain is counted. One that runs out of steps may have up to 50 meV left. The size correction (after Kumagai and Oba) uses a static permittivity of 3.7 to 7.7 by axis.", "The remaining notes are on the crystal's structure and ground state.", "The crystal lies 7 meV per atom above another structure of this formula, one from the Materials Project in space group P2_1/c, whose strongest bonds, judged by their lengths, form layers.", "A real form can lie above another if it is made at high pressure or temperature. DFT can also misrank two forms, as r²SCAN puts rutile above anatase, and hcp Co above bcc.", "The gap in r²SCAN+rVV10 is typically 20 to 30% too narrow, by our tests."], "caution": "Some of these results are doubtful; see the notes after them.", "values": {"host_band_gap_eV": 3.84, "stable_charges": [1, 0, -1], "transition_levels": [{"charges": "+1/0", "above_valence_band_eV": 0.05, "below_conduction_band_eV": 3.79}, {"charges": "0/-1", "above_valence_band_eV": 3.6, "below_conduction_band_eV": 0.24}]}, "structure": {"cell": {"a": 5.537, "b": 9.543, "c": 5.524}, "sites": [["Si", "4a", 0, 0, 0.25], ["S", "8j", 0.211, 0.1184, 0]], "relaxed_in": "r²SCAN+rVV10", "starting_structure": "a measured one from the Crystallography Open Database"}, "ground_state": {"method": "r²SCAN+rVV10", "program": "our DFT code", "energy_above_hull_meV_per_atom": 7, "magnetic_order": "none"}, "notes_on_the_results": {"notes": ["VASP then ran HSE06 on five of the defect's structures and on the perfect cell, with the atoms held. Those are the states that were stable in r²SCAN or might become so, and the hybrid hasn't tested any other charge. The valence-band top is the perfect cell's highest level, moved by r²SCAN's step from its k-point to the true top, and the gap of 3.8 eV is HSE06's by our DFT code.", "As the Fermi level rises through the gap, the defect's charge goes from +1 to 0, then −1. (+1/0) lies 0.05 eV above the valence-band top and 3.79 eV below the conduction-band bottom. (0/−1) lies 3.60 eV above the valence-band top and 0.24 eV below the conduction-band bottom.", "Counting from the valence-band top, the study from r²SCAN+rVV10's energies, in the same gap, has (0/−1) at 3.48 eV.", "At a charge of +1, with one unpaired electron and 48% of the atoms' spin on two S, its 2 nearest Si (at first 2.13 Å away) move about 0.15 Å outwards. At a charge of 0, its 2 nearest Si (at first 2.13 Å away) move by under 0.05 Å on average. At a charge of −1, with one unpaired electron and 70% of the atoms' spin on two Si and one S, its 2 nearest Si (at first 2.13 Å away) move about 0.2 Å inwards.", "Not every starting structure settled in the search for a distortion that traps an electron at a charge of +2, so a lower state at a charge of +1 may have been missed.", "The level (+1/0) lies so near the valence-band top that the charge +1 may not be stable. HSE06 often makes so wide a gap too narrow, by a few tenths of an eV or, in the widest, by over 2 eV, so levels may lie further from one edge or both than is given, and one just inside the true gap may be missed."]}, "run_times": {"this_property": ["Our DFT code, r²SCAN single point, 2 runs (6 atoms): 6 s (72 k-points) and 8 s (245 k-points) on 4 vCPUs (AMD EPYC).", "Our DFT code, r²SCAN single point with band energies, 3 runs (6 atoms): from 6 s (72 k-points, bands at 18 k-points) to 11 s (72 k-points, bands at 97 k-points) on 4 vCPUs (AMD EPYC), summing to 24 s.", "Our DFT code, HSE06 single point with band energies (6 atoms, 32 k-points, bands at 2 k-points): 6 s on 16 vCPUs (AMD EPYC).", "Our DFT code, r²SCAN DFPT Γ-point phonons, permittivity and Born charges with their ground state (6 atoms, 72 k-points, further k-points of its own for the field's response): 10 s on 16 vCPUs (AMD EPYC).", "pydefect, finite-size charge corrections, 24 runs: 2 to 4 s each on 4 vCPUs (AMD EPYC), summing to 62 s.", "Its runs, timed or not, include those on the perfect crystal, and the semilocal search for the defect's structures."]}}